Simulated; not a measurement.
{"formula": "PbZrO3", "space_group": "Pm-3m", "property": "elastic stiffness", "method": {"name": "r²SCAN, from the stresses under strains of about 1% with the atoms relaxed, at 0 K", "program": "dft", "known_error": "In our tests of r²SCAN on semiconductors and insulators without moments, the bulk modulus was typically 6% from the measured one (167 crystals), and the shear modulus 4%, mostly too high (57)."}, "notes": ["The constants are the independent ones, in Voigt's notation.", "The first three moduli are a polycrystal's, as Hill's means of Reuss's and Voigt's bounds, and they give the sound speeds and the Debye temperature. The hydrostatic bulk modulus is a single crystal's, in the limit of zero pressure. The minimum conductivity is Cahill's estimate of what vibrations alone would carry in the same solid fully disordered, at high temperature, and isn't the crystal's.", "An elastically stable crystal can still have unstable vibrations.", "The values leave out spin–orbit coupling.", "The remaining notes are on the crystal's structure and ground state.", "The gap in r²SCAN is typically 20 to 30% too narrow, by our tests.", "With spin–orbit coupling a gap in r²SCAN is usually too narrow, so it needn't be nearer the real one than the gap without."], "caution": "The crystal's structure or ground state is in some doubt; see the notes after the results.", "structure": {"cell": {"a": 4.16}, "sites": [["Pb", "1a", 0, 0, 0], ["Zr", "1b", 0.5, 0.5, 0.5], ["O", "3c", 0, 0.5, 0.5]], "relaxed_in": "r²SCAN", "starting_structure": "a calculated one from the Materials Project"}, "values": {"bulk_modulus_GPa": 171, "shear_modulus_GPa": 85.3, "young_modulus_GPa": 219, "poisson_ratio": 0.29, "elastically_stable": true, "elastic_constants_GPa": {"C11": 324, "C12": 94.0, "C44": 69.7}, "density_g_per_cm3": 7.99, "hydrostatic_bulk_modulus_GPa": 171, "bulk_modulus_bounds_GPa": [171, 171], "shear_modulus_bounds_GPa": [82.7, 87.8], "universal_anisotropy_index": 0.31, "bulk_over_shear_modulus": 2.0, "young_moduli_along_x_y_z_GPa": [282, 282, 282], "linear_compressibilities_along_x_y_z_per_TPa": [1.95, 1.95, 1.95], "longitudinal_sound_speed_km_per_s": 5.96, "transverse_sound_speed_km_per_s": 3.27, "mean_sound_speed_km_per_s": 3.64, "debye_temperature_K": 446, "minimum_lattice_thermal_conductivity_W_per_m_K": 1.2}, "measured": ["Measured: C11 212.3 GPa (cubic perovskite, single crystal, paraelectric phase, about 151 K above the antiferroelectric transition, Brillouin light scattering).", "Measured: C11 180 GPa (cubic perovskite, single crystal, paraelectric phase, just above Tc, slightly clamped, Brillouin light scattering).", "Measured: C44 71.3 GPa (cubic perovskite, single crystal, paraelectric phase, about 151 K above the antiferroelectric transition, Brillouin light scattering).", "Measured: C44 62.6 GPa (cubic perovskite, single crystal, paraelectric phase, close to the antiferroelectric transition temperature, Brillouin light scattering).", "Measured on PbZrO3 (Pbam): bulk modulus 102 GPa.", "Measured on PbZrO3 (orthorhombic perovskite, Pbam): bulk modulus 154 GPa.", "Measured on PbZrO3 (orthorhombic (I), Pbam): bulk modulus 154 GPa (Birch-Murnaghan fit with K' fixed at 4, high-pressure X-ray diffraction).", "Measured: density 7.9826 g/cm³ (cubic perovskite, 520 K, X-ray density from lattice constant)."], "ground_state": {"method": "r²SCAN", "program": "dft", "energy_above_hull_meV_per_atom": 92, "magnetic_order": "none"}, "notes_on_the_results": {"notes": ["The remaining notes are on the crystal's structure and ground state.", "Another structure of this formula, a measured one (COD 2003071) in space group Pbam, lies 58 meV per atom below the crystal."]}, "run_times": {"this_property": ["r²SCAN relaxation in a fixed cell for the elastic constants, 2 runs (5 atoms, 256 k-points, 1 step): 3 s each on 4 vCPUs (AMD EPYC)."]}}